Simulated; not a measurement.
{"what": "The passage of one Cd atom through graphene with a divacancy whose 4 rim atoms each carry one H.", "series": ["Metals through graphene with a divacancy whose 4 rim atoms each carry one H (the metal changes)", "Cd through openings in graphene (the opening changes)"], "method": "Plane-wave PAW DFT in our DFT code, with a smooth cutoff about 510 eV, Gaussian smearing of 0.05 eV, a dipole correction and a search for lower electronic states at each minimum and top. Structures, and every value that names no other method, are from r²SCAN+rVV10 on a shifted 2×2 k-mesh, at its own lattice constant. The values of HSE06+rVV10, rev-vdW-DF2, RPBE are single points at those structures, and not their own minima or saddles. HSE06's rVV10 has our DFT code's own fitted damping. RPBE has no dispersion. Each value under energies includes the change that r²SCAN+rVV10 gave on a shifted 4×4 k-mesh. The periodic cell is neutral, with one guest, and the sheet free-standing, with no substrate, metal film or field. Energies are static, with no zero-point or thermal terms, and with collinear spin and no spin–orbit coupling.", "search": "The learned potential PET-MAD-S 1.6 proposed the structures: it dropped the atom on up to ten spots of each face (or of one, where they're alike) and put it at 16 random places in the sheet, all within 2.5 Å of the defect's middle, and relaxed 7 ways through, of which 1 had its minima relaxed in DFT. The minima and tops given here were then relaxed in r²SCAN+rVV10, with every atom free and the cell fixed, the tops by a climbing elastic band. The atom was also dropped into the widest channel in r²SCAN+rVV10 itself. The path is the lowest over all those hops, which may be joined through copies by symmetry. Hops that looked far lower than the highest weren't climbed. No path was tried on which the atom stays behind in place of one of the sheet's, so a lower route may exist. The landings and the path were chosen on the coarser k-mesh. In choosing the deepest minimum, two more within 0.15 eV of the lowest were also compared on the finer one.", "lab_check": "The barriers are unchecked, as we found no measured one for a metal's passage through a known opening. Against related measurements, mostly on supported sheets or bulk crystals, r²SCAN+rVV10 missed two of our marks. Taking a top under the free atom's energy plus 0.3 eV as passable, it gave 4 of 5 reported outcomes (3 of them inferred with DFT's help), but not the only one that was blocked, Au at bilayer silica. For K on graphene it gave a binding 46% (0.46 eV) stronger, and a height just over 7% lower, than those on graphite, against marks of 25% and 7%. It met our marks on 6 bond lengths in graphene's holes (1.2% off on average; 4 are EXAFS fits of N-doped carbon powders) and on adatoms' sites and magnetism (5 of 6 right, but not Co's site).", "known_errors": "The search can miss a lower path or minimum. A second one, with other random starts and twice the effort, moved 5 of 58 random cases' barriers by over 0.1 eV: one down by 0.4 eV (53%), and four up by 8 to 14%. Another learned potential led DFT to a barrier over 0.1 eV lower in 2 of 27 (by 4 to 5%), and to such a deeper minimum in 1 of 28 (by 7% of its binding). Cells about twice as large moved 10 barriers by 0.05 eV on average (1.5% of their mean, but 45% of the smallest), and their binding energies by up to 7%, though the cases that depend most on the k-mesh weren't among them. In 4 cases VASP, on the same structures, differed by up to 0.02 eV in the barrier (at most 8%) and up to 0.13 eV in the binding energy (29% of that one).", "definitions": "A minimum counts if the guest has pulled none of the sheet's atoms from its place and lies within 3.3 Å of the defect's axis, or else only where no other was found. A landing is the lowest such one that an atom dropped from that side relaxed into, which can lie within the sheet, or at which the proposed paths stopped at over 0.5 Å from the middle on that side, if the way from there has the same top. A barrier is the path's top over that landing, so it leaves out the energy to get away again afterwards. The binding energy is the free atom's and the empty sheet's, less that of the deepest minimum that counts, which needn't lie on the path. A height is over the sheet's middle plane, as that lies about the atom. The solid metal is hcp Cd.", "empty_sheet": {"cell": "C70H4", "unstrained_lattice_constant_A": 2.455, "faces_are_alike": true, "widest_straight_channel_radius_to_the_nuclei_A": 1.35, "buckling_A": 1.16, "cell_moment_muB": {"r²SCAN+rVV10": 0.0, "HSE06+rVV10": 0.0, "rev-vdW-DF2": 0.0, "RPBE": 0.0}, "work_function_of_the_upper_face_eV": 4.27, "about": "This is the lowest form that was found from starts near the plain cut. One whose atoms have hopped to other sites could be lower.", "largest_move_as_the_opening_relaxed_A": 1.48}, "free_atom_moment_muB": {"r²SCAN+rVV10": 0.0, "HSE06+rVV10": 0.0, "rev-vdW-DF2": 0.0, "RPBE": 0.0}, "energies": {"barrier_from_above_eV": {"r²SCAN+rVV10": 3.9, "HSE06+rVV10": 4.04, "rev-vdW-DF2": 4.1, "RPBE": 4.24}, "binding_energy_eV": {"r²SCAN+rVV10": 0.21, "HSE06+rVV10": 0.21, "rev-vdW-DF2": 0.17, "RPBE": -0.14}, "top_over_the_free_atom_eV": {"r²SCAN+rVV10": 3.69, "HSE06+rVV10": 3.84, "rev-vdW-DF2": 3.93, "RPBE": 4.38}, "deepest_minimum_over_the_solid_metal_eV": {"r²SCAN+rVV10": 1.11}, "top_over_the_solid_metal_eV": {"r²SCAN+rVV10": 5.01}, "deepest_minimum_over_an_adatom_on_the_perfect_sheet_eV": {"r²SCAN+rVV10": -0.04, "HSE06+rVV10": -0.03, "rev-vdW-DF2": -0.03, "RPBE": 0.02}, "top_over_an_adatom_on_the_perfect_sheet_eV": {"r²SCAN+rVV10": 3.86, "HSE06+rVV10": 4.01, "rev-vdW-DF2": 4.07, "RPBE": 4.26}}, "agreement": {"barrier_from_above": "The 4 functionals span 0.34 eV (9% of r²SCAN+rVV10's value), and agree on the sign.", "binding_energy": "The 4 functionals span 0.35 eV (167% of r²SCAN+rVV10's value), and differ in sign.", "top_over_the_free_atom": "The 4 functionals span 0.69 eV (19% of r²SCAN+rVV10's value), and agree on the sign."}, "rates": {"about": "log₁₀ of the passages a second of an atom at the upper landing, by Arrhenius's law with an assumed, and not calculated, attempt frequency of 10¹³ per second. It leaves out getting away on the far side, and the atom's leaving by easier ways.", "at_100_C": {"r²SCAN+rVV10": -39.7, "HSE06+rVV10": -41.6, "rev-vdW-DF2": -42.4, "RPBE": -44.3, "spread_in_decades": 4.6}, "at_400_C": {"r²SCAN+rVV10": -16.2, "HSE06+rVV10": -17.2, "rev-vdW-DF2": -17.7, "RPBE": -18.7, "spread_in_decades": 2.5}}, "landing_from_above": {"height_A": 3.31, "nearest_neighbours_A": {"H": [3.21], "C": [3.43, 3.62, 3.68, 3.68]}, "guest_hirshfeld_moment_muB": 0.0, "guest_bader_charge_e": 0.04, "largest_move_of_a_sheet_atom_A": 0.08, "cell_moment_muB": {"r²SCAN+rVV10": 0.0, "HSE06+rVV10": 0.0, "rev-vdW-DF2": 0.0, "RPBE": 0.0}, "work_function_of_the_upper_face_eV": 4.34}, "top_of_the_path": {"height_A": 0.0, "nearest_neighbours_A": {"C": [2.11, 2.11, 2.35, 2.35]}, "guest_hirshfeld_moment_muB": 0.0, "guest_bader_charge_e": 0.87, "largest_move_of_a_sheet_atom_A": 1.27, "cell_moment_muB": {"r²SCAN+rVV10": 0.0, "HSE06+rVV10": 0.0, "rev-vdW-DF2": 0.0, "RPBE": 0.0}, "work_function_of_the_upper_face_eV": 4.11, "energy_of_bending_the_sheet_alone_eV": 4.89}, "path": {"about": "From above to below, in r²SCAN+rVV10, without the finer mesh. Energies count from the landing from above, and the images' include the smearing's entropy.", "steps": [{"minimum_eV": 0.0, "height_A": 3.31, "nearest_neighbours_A": {"H": [3.21], "C": [3.43, 3.62, 3.68, 3.68]}}, {"hop": "climbed", "top_eV": 3.94, "images_height_A": [3.31, 2.85, 1.88, 1.15, 0.0, -1.27, -2.15, -3.11, -2.3], "images_eV": [0.0, 0.71, 2.87, 3.2, 3.94, 3.07, 2.44, 0.19, 2.28], "images_cell_moment_muB": [0.0, 0.0, 0.0, 0.0, 0.0, 0.0, 0.0, 0.0, 0.0], "its_dips_relaxed": [{"minimum_eV": 0.0, "height_A": -3.29, "nearest_neighbours_A": {"H": [3.32, 3.4], "C": [3.46, 3.51]}}]}, {"minimum_eV": 2.28, "height_A": -2.3, "nearest_neighbours_A": {"C": [2.29]}}, {"hop": "climbed", "top_eV": 2.34, "images_height_A": [-2.3, -2.44, -2.73, -2.88, -3.07, -3.29, -3.33, -3.3, -3.31], "images_eV": [2.28, 2.34, 1.76, 0.97, 0.28, 0.05, 0.0, 0.0, 0.0], "images_cell_moment_muB": [0.0, 0.0, 0.0, 0.0, 0.0, 0.0, 0.0, 0.0, 0.0]}, {"minimum_eV": 0.0, "height_A": -3.31, "nearest_neighbours_A": {"H": [3.21], "C": [3.43, 3.62, 3.68, 3.68]}}], "crosses_this_far_from_the_axis_A": 0.0}, "structures": {"about": "Cartesian positions in Å, from r²SCAN+rVV10, of the guest and of 24 of the sheet's atoms about its way.", "cell": [[14.728, 0.0, 0.0], [-7.364, 12.755, 0.0], [0.0, 0.0, 14.0]], "empty": ["C -1.83 2.49 0.25", "C -0.61 1.87 0.58", "C 1.84 -3.91 -0.16", "C 0.61 -1.87 -0.58", "C 1.83 -2.49 -0.25", "C 1.92 0.40 0.58", "C 3.07 -0.34 0.25", "C 0.61 2.52 0.52", "C 1.87 1.79 0.52", "C 0.62 3.92 0.30", "C 3.05 -1.76 0.00", "C 3.08 2.50 0.30", "C -4.30 -0.36 -0.16", "C -3.08 -2.50 -0.30", "C -3.07 0.34 -0.25", "C -1.92 -0.40 -0.58", "C -3.05 1.76 0.00", "C -0.62 -3.92 -0.30", "C -1.87 -1.79 -0.52", "C -0.61 -2.52 -0.52", "H -1.04 0.14 -0.86", "H -0.64 0.83 0.86", "H 1.04 -0.14 0.86", "H 0.64 -0.83 -0.86"], "landing_from_above": ["Cd -1.44 -1.53 2.83", "C -1.83 2.48 0.20", "C -0.61 1.86 0.53", "C 1.84 -3.91 -0.15", "C 0.62 -1.87 -0.59", "C 1.83 -2.49 -0.24", "C 1.92 0.40 0.58", "C 3.07 -0.34 0.26", "C 0.61 2.51 0.50", "C 1.87 1.79 0.52", "C 0.62 3.92 0.30", "C 3.05 -1.76 0.01", "C 3.08 2.50 0.31", "C -4.30 -0.36 -0.19", "C -3.08 -2.50 -0.31", "C -3.07 0.34 -0.29", "C -1.93 -0.40 -0.64", "C -3.05 1.76 -0.05", "C -0.62 -3.92 -0.30", "C -1.88 -1.79 -0.56", "C -0.61 -2.52 -0.54", "H -1.05 0.13 -0.94", "H -0.64 0.82 0.79", "H 1.03 -0.14 0.86", "H 0.64 -0.83 -0.87"], "top_of_the_path": ["Cd 0.00 0.00 0.00", "C -1.84 2.46 0.24", "C -0.64 1.81 0.87", "C 1.85 -3.88 -0.23", "C 0.64 -1.81 -0.87", "C 1.84 -2.46 -0.24", "C 2.05 0.43 1.07", "C 3.09 -0.32 0.49", "C 0.67 2.54 0.83", "C 1.93 1.85 0.89", "C 0.64 3.91 0.53", "C 3.01 -1.76 0.17", "C 3.12 2.53 0.51", "C -4.31 -0.38 -0.27", "C -3.12 -2.53 -0.51", "C -3.09 0.32 -0.49", "C -2.05 -0.43 -1.07", "C -3.01 1.76 -0.17", "C -0.64 -3.91 -0.53", "C -1.93 -1.85 -0.89", "C -0.67 -2.54 -0.83", "H -1.37 0.10 -1.74", "H -0.91 1.52 1.89", "H 1.38 -0.10 1.74", "H 0.91 -1.53 -1.89"]}, "run_times": ["relaxation with r²SCAN+rVV10 in our DFT code (2 atoms): 4 s on 8 vCPUs (AMD EPYC).", "starting structures, relaxed by the learned potential PET-MAD-S 1.6 (74 atoms): 76 s on 4 vCPUs (AMD EPYC).", "r²SCAN+rVV10 relaxations in our DFT code, with searches for lower electronic states, 19 runs (74 to 75 atoms): 94 to 809 s each on 16 vCPUs (AMD EPYC, Intel Xeon).", "a search for resting places and paths, by the learned potential PET-MAD-S 1.6 (75 atoms): 1,834 s on 8 vCPUs (AMD EPYC).", "r²SCAN+rVV10 climbing elastic band in our DFT code, with a search for lower electronic states at its top, 2 runs (75 atoms): 1,606 to 2,081 s each on 16 vCPUs (AMD EPYC, Intel Xeon).", "single points in our DFT code, with searches for lower electronic states, by r²SCAN+rVV10, rev-vdW-DF2, RPBE, 6 runs (1 to 75 atoms): 33 to 1,404 s each on 16 vCPUs (AMD EPYC, Intel Xeon, Intel Xeon 6975P-C, Intel Xeon Platinum 8488C).", "HSE06+rVV10 single point in our DFT code, started from r²SCAN+rVV10's, with searches for lower electronic states, 2 runs (75 atoms): 34 to 46 s each on one H100.", "single points in our DFT code, with searches for lower electronic states, by r²SCAN+rVV10 (74 atoms): 169 s on 16 vCPUs (AMD EPYC).", "HSE06+rVV10 single point in our DFT code, started from r²SCAN+rVV10's, with searches for lower electronic states, 2 runs (1 to 74 atoms): 11 to 33 s each on one H200.", "r²SCAN+rVV10 relaxation of the solid metal in our DFT code (2 atoms): 16 s on 8 vCPUs (Intel Xeon)."]}